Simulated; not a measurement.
{"material": "amorphous Si₇₄Al₂₆ oxide", "family": "silicate glasses and oxynitrides", "design": {"base": "Si", "second": "Al", "second_percent": 26, "third": null, "third_percent": 0, "fourth": null, "fourth_percent": 0, "nitrogen": 0}, "nominal_atomic_percent": {"Al": 9.06, "O": 65.16, "Si": 25.78}, "method": "One cell of this glass, which learned potentials quenched from the melt and DFT then relaxed. One cell's values scatter about the glass's. Springs kept the hot anions from pairing. So fast a quench leaves more disorder than a real glass has, and the composition may really crystallise or unmix. VASP then calculated the cells in r²SCAN+rVV10 at one k-point, without spin. A cell counts as relaxed if no force is over 0.15 eV/Å. A learned potential proposes how the ions follow a strain or a field, and directions in which it slides are pinned. That can leave one cell's modulus a fifth too high. The moduli are Voigt's averages, an upper bound. Neighbours are counted within 1.32 times the cation's usual distance to its three nearest anions, and their means are over the cations. The mean bond length averages each kind of bond's median. The formation energy is from the elements' crystals and molecules, whose runs had their own cutoff and k-meshes, with no correction. The electrons' responses are plain r²SCAN's. The spectrum is of independent electrons on a finer mesh, with the empty bands raised by HSE06's shift. Tauc's line is fitted where α is 30,000 to 200,000 per cm, and no gap is given where it ends well below the cells' lowest transitions. The index is at 633 nm, from ε∞ in a finite field, with that spectrum's dispersion.", "check_against_measurements": {"summary": "Against measurements on dense films and bulk glasses of oxides and oxynitrides, this method's mean error, and its root-mean-square error in a change, were: density 1% low and 5% (45 cases); Young's modulus 18% low and 21% (29 cases); index 1% high and 3% (34 cases); dielectric constant κ 3% low and 37% (76 cases); Tauc gap 13% low and 23% (31 cases, and 1 with no value). Over amorphous materials of all sorts, they were 1% high and 2% for 50 bond lengths, and 1% high and 13% for 53 coordination numbers. No formation energy or thermal conductivity was compared.", "properties": {"density": {"bar": "met", "least_change_taken_as_resolved": "12%"}, "Young's modulus": {"bar": "missed, with an error in a change of 21% (23% among films), against a bar of 11% and 64% for predicting no change", "least_change_taken_as_resolved": "26%"}, "refractive index": {"bar": "missed, with an error in a change of 4.1% among films, against a bar of 3.5% and 19% for predicting no change", "least_change_taken_as_resolved": "7%"}, "dielectric constant κ": {"bar": "missed, with an error in a change of 37% (45% among films), against a bar of 15% and 90% for predicting no change", "least_change_taken_as_resolved": "57%"}, "Tauc gap": {"bar": "missed, with an error in a change of 23%, against a bar of 9% and 39% for predicting no change", "least_change_taken_as_resolved": "26%"}, "mean bond length": {"bar": "missed, with an error in a change of 2.7% among films, against a bar of 2% and 22% for predicting no change", "least_change_taken_as_resolved": "4%"}, "mean coordination number": {"bar": "missed, with an error in a change of 13% (15% among films), against a bar of 10% and 69% for predicting no change", "least_change_taken_as_resolved": "17%"}}}, "atoms_in_the_cell": {"Al": 8, "O": 64, "Si": 26}, "density_g_per_cm3": 2.236, "youngs_modulus_gpa": 69.989, "mean_coordination": 3.971, "mean_bond_length_angstrom": 1.644, "formation_energy_ev_per_atom": -2.991, "bulk_modulus_gpa": 38.215, "shear_modulus_gpa": 29.29, "failures": [], "structure_from_the_learned_potential": {"cubic_cell_side_angstrom": 11.372, "positions_angstrom": {"Al": [[9.462, 10.978, 11.067], [7.419, 7.507, 7.253], [3.171, 6.016, 6.866], [1.97, 3.734, 6.44], [9.873, 6.968, 0.767], [3.023, 7.291, 9.739], [10.401, 3.063, 2.254], [2.696, 0.914, 7.446]], "O": [[6.967, 6.0, 7.963], [2.6, 8.926, 10.146], [3.684, 11.331, 10.624], [9.563, 7.408, 10.516], [1.337, 2.134, 7.0], [10.494, 8.84, 6.047], [5.569, 0.91, 0.748], [6.909, 7.853, 10.278], [8.616, 3.559, 9.924], [8.85, 8.162, 8.16], [10.047, 1.701, 3.185], [4.147, 10.025, 8.332], [11.078, 11.164, 10.307], [6.352, 6.235, 0.902], [7.07, 1.451, 2.801], [2.352, 8.329, 1.684], [1.922, 11.134, 8.715], [9.46, 10.248, 1.299], [10.911, 10.938, 4.536], [8.356, 0.306, 4.704], [11.282, 7.448, 1.54], [7.298, 3.026, 0.723], [5.489, 6.751, 4.999], [3.822, 2.07, 8.097], [5.09, 3.088, 2.132], [3.333, 0.308, 5.977], [11.089, 6.841, 7.603], [8.776, 4.166, 7.44], [6.165, 8.605, 7.609], [4.24, 8.938, 5.891], [1.539, 6.419, 9.648], [8.971, 5.566, 1.287], [3.735, 4.26, 6.735], [3.583, 1.704, 3.804], [3.833, 10.507, 1.791], [8.298, 7.899, 1.642], [10.31, 1.822, 5.742], [1.672, 6.242, 3.114], [4.466, 6.658, 10.425], [0.004, 4.3, 2.8], [4.248, 8.363, 3.363], [6.124, 3.543, 7.828], [4.99, 8.458, 0.799], [3.671, 7.375, 7.96], [10.857, 4.794, 9.125], [11.13, 0.112, 7.54], [7.349, 5.94, 3.333], [5.624, 0.037, 4.482], [9.458, 8.952, 3.653], [1.546, 4.147, 4.879], [10.462, 2.439, 8.347], [6.997, 4.72, 5.626], [0.682, 8.609, 3.815], [8.584, 1.068, 10.935], [11.326, 9.186, 8.557], [8.58, 9.887, 10.057], [7.954, 7.202, 5.638], [5.145, 2.209, 5.818], [2.604, 3.865, 2.527], [1.616, 5.174, 7.442], [10.005, 2.968, 0.638], [3.009, 6.762, 5.341], [3.098, 1.598, 1.253], [7.268, 10.133, 2.852]], "Si": [[4.204, 7.711, 4.819], [6.992, 6.167, 4.875], [3.573, 2.602, 2.452], [4.045, 0.371, 0.771], [4.612, 8.749, 7.44], [8.424, 8.34, 9.891], [5.685, 7.297, 11.237], [4.773, 2.991, 7.173], [1.131, 7.655, 2.54], [8.639, 2.615, 11.25], [9.648, 3.783, 8.737], [9.888, 0.833, 4.502], [7.061, 0.127, 3.724], [10.766, 9.317, 4.507], [0.551, 5.841, 8.551], [6.276, 2.129, 1.569], [7.662, 6.316, 1.823], [1.452, 4.663, 3.359], [11.077, 1.652, 7.119], [3.86, 8.889, 1.885], [4.418, 0.998, 5.002], [3.144, 10.28, 9.57], [10.439, 8.293, 7.546], [7.224, 4.605, 7.241], [8.626, 9.388, 2.341], [0.23, 10.734, 8.895]]}}, "structure_relaxed_by_dft": {"cubic_cell_side_angstrom": 11.352, "positions_angstrom": {"Al": [[9.435, 10.966, 11.047], [7.405, 7.504, 7.227], [3.156, 6.01, 6.846], [1.964, 3.723, 6.443], [9.859, 6.96, 0.764], [3.024, 7.276, 9.718], [10.388, 3.044, 2.238], [2.676, 0.912, 7.442]], "O": [[6.935, 6.003, 7.938], [2.606, 8.907, 10.133], [3.686, 11.315, 10.602], [9.556, 7.394, 10.49], [1.321, 2.129, 6.995], [10.478, 8.827, 6.032], [5.575, 0.922, 0.749], [6.905, 7.843, 10.256], [8.586, 3.567, 9.917], [8.836, 8.142, 8.138], [10.008, 1.694, 3.171], [4.134, 10.019, 8.308], [11.056, 11.146, 10.311], [6.348, 6.207, 0.887], [7.047, 1.435, 2.824], [2.357, 8.317, 1.673], [1.909, 11.114, 8.71], [9.423, 10.231, 1.289], [10.9, 10.925, 4.521], [8.341, 0.282, 4.713], [11.258, 7.46, 1.537], [7.316, 3.033, 0.769], [5.489, 6.748, 4.997], [3.803, 2.065, 8.082], [5.088, 3.095, 2.142], [3.3, 0.303, 5.97], [11.074, 6.824, 7.581], [8.766, 4.189, 7.434], [6.156, 8.605, 7.58], [4.224, 8.938, 5.864], [1.535, 6.418, 9.637], [8.973, 5.543, 1.274], [3.731, 4.259, 6.73], [3.581, 1.681, 3.784], [3.844, 10.497, 1.782], [8.287, 7.871, 1.636], [10.281, 1.821, 5.735], [1.658, 6.235, 3.104], [4.466, 6.638, 10.394], [11.348, 4.279, 2.805], [4.264, 8.344, 3.341], [6.122, 3.526, 7.82], [4.995, 8.442, 0.786], [3.664, 7.371, 7.935], [10.833, 4.794, 9.127], [11.093, 0.11, 7.542], [7.336, 5.912, 3.318], [5.606, 0.01, 4.501], [9.447, 8.934, 3.64], [1.545, 4.15, 4.885], [10.427, 2.44, 8.34], [6.983, 4.702, 5.614], [0.698, 8.604, 3.811], [8.55, 1.071, 10.908], [11.31, 9.166, 8.547], [8.578, 9.875, 10.017], [7.954, 7.179, 5.62], [5.125, 2.202, 5.804], [2.601, 3.864, 2.535], [1.612, 5.163, 7.437], [10.017, 2.949, 0.618], [3.002, 6.753, 5.321], [3.098, 1.611, 1.236], [7.241, 10.094, 2.859]], "Si": [[4.2, 7.701, 4.8], [6.984, 6.147, 4.86], [3.568, 2.602, 2.448], [4.05, 0.383, 0.764], [4.6, 8.745, 7.412], [8.417, 8.326, 9.863], [5.683, 7.276, 11.207], [4.765, 2.985, 7.165], [1.134, 7.652, 2.532], [8.629, 2.615, 11.236], [9.625, 3.788, 8.735], [9.865, 0.831, 4.496], [7.039, 0.105, 3.739], [10.755, 9.304, 4.495], [0.549, 5.831, 8.544], [6.276, 2.132, 1.589], [7.656, 6.282, 1.809], [1.444, 4.658, 3.363], [11.044, 1.65, 7.115], [3.865, 8.879, 1.87], [4.396, 0.982, 4.999], [3.139, 10.264, 9.555], [10.424, 8.277, 7.53], [7.207, 4.6, 7.231], [8.603, 9.364, 2.335], [0.224, 10.714, 8.895]]}}, "run_times": ["melt and quench on the learned potential PET-MAD-S 1.6 (with VASP's single points, to correct its pressure) (103 atoms): 8,175 s on 4 vCPUs (AMD EPYC).", "r²SCAN+rVV10 relaxation in VASP, 6 runs (98 to 103 atoms): 232 to 566 s each on 16 vCPUs (AMD EPYC, Intel Xeon).", "r²SCAN response to a field in VASP, 4 runs (98 to 103 atoms): 997 to 1,367 s each on 16 vCPUs (AMD EPYC, Intel Xeon).", "r²SCAN+rVV10 force constants in VASP, 4 runs (98 to 103 atoms): 367 to 574 s each on 16 vCPUs (AMD EPYC, Intel Xeon).", "r²SCAN+rVV10 elastic constants in VASP, 6 runs (98 to 103 atoms): 720 to 1,026 s each on 16 vCPUs (AMD EPYC, Intel Xeon).", "HSE06 levels in VASP, 4 runs (98 to 103 atoms): 103 to 165 s each on 16 vCPUs (AMD EPYC, Intel Xeon).", "r²SCAN optical spectrum in VASP, 4 runs (98 to 103 atoms): 355 to 696 s each on 16 vCPUs (AMD EPYC, Intel Xeon).", "melt and quench on the learned potential PET-MAD-S 1.6, 5 runs (98 to 103 atoms): 3,078 to 7,748 s each on 4 vCPUs (AMD EPYC, Intel Xeon).", "r²SCAN response to a field in VASP (again, by damped steps, as the Born charges had missed their sum rule), 3 runs (98 to 103 atoms): 985 to 2,773 s each on 16 vCPUs (AMD EPYC, Intel Xeon)."]}